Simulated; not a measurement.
{"material": "amorphous SiO₂/largely crystalline HfO₂ with an oxide layer of 75% Tb and 25% Sc", "family": "dipole layers between amorphous silica and largely crystalline hafnia", "design": {"dopant": "Sc", "codopant": "Tb", "share": 75}, "added_cations_1e14_per_cm2": {"Sc": 1.81, "Tb": 5.44}, "method": "Learned potentials made this structure. NEP89 quenched the two films, and PET-MAD relaxed them, and then, with every mass set to 25 u, melted the middle of the stack at 5000 K, held it at 3200 K for 4.5 ps, cooled it to 1400 K in 9 ps and then to 100 K, and relaxed it. r²SCAN in our DFT code at 500 eV (PAW, Γ point, dipole correction) then relaxed it for up to 12 steps, towards 0.12 eV/Å. Atoms tagged 0 stayed where the potentials put them, and those tagged 2 moved as one body. The undoped stacks' and crystalline oxides' values were calculated beforehand in our DFT code, with the same PAW files. A threshold shift is the vacuum step of a blank, which is the same stack with a layer of HfO₂, less this stack's. The learned potential is poor for open 4f shells, so it melted Y in place of Tb, and only the DFT relaxation tells the two apart. There Tb is trivalent, with its 4f electrons held in the core, so their levels are left out of the gap.", "check_against_measurements": "This method missed its check: for six elements, differences between mean shifts were 0.32 V off, where 0.25 was allowed and predicting no change gives 0.44. That supports a large change's direction, and not its size. The other quantities are unchecked. Measured with Sc alone, in other stacks: −0.05 V for a whole film of its oxide, with fixed charge taken out (Adachi et al., ECS Transactions 11(4), 157, 2007). No measured shift was compared for Tb.", "limits": "There is no silicon channel, gate metal or fixed charge, and the layer was put at the interface by hand. The potentials have no explicit long-range electrostatics. PET-MAD's energies favour large dipoles more than r²SCAN's do, so it probably exaggerates differences between layers. The slab's free faces can set its gap. The melt's height is fixed by an assumed volume for each oxide, which the added thickness mostly repeats.", "note": "This is one small glass. Its step scatters from glass to glass by 0.6 to 1.2 V, depending on the layer, so only the mean of many is a prediction. A state's shares are as our DFT code divides it among the atoms, and another division would give other shares.", "caution": "Some of these results are doubtful; see the notes after them.", "zero_of_the_shifts": "The blank only adds HfO₂ to HfO₂, which should shift nothing, yet its vacuum step lies 0.26 ± 0.05 V from that of the stack with no layer, for an unknown cause. So the zero of these shifts is unsure by about that much, and those from the blank were mostly more negative than the measured ones. This layer's mean shift is negative from the blank and positive from the stack with no layer, so the calculation doesn't show which way it moves a threshold.", "threshold_shift_of_all_cells_V": {"mean": -0.254, "standard_error": 0.078, "cells": 127, "mean_from_the_stack_with_no_layer": 0.014}, "r2SCAN": {"vacuum_step_hafnia_less_silica_eV": -1.293, "slab_gap_eV": 4.458, "highest_filled_state_shares": {"O": 0.94, "Si": 0.0, "Hf": 0.05, "Tb": 0.0, "Sc": 0.0}, "lowest_empty_state_shares": {"O": 0.41, "Si": 0.0, "Hf": 0.59, "Tb": 0.0, "Sc": 0.0}, "threshold_shift_V": -0.351, "largest_force_left_eV_per_angstrom": 0.033, "dopants": {"Sc": {"effective_coordination_number": 4.71, "oxygen_bond_angstrom": 2.047, "share_of_its_oxygens_on_Si": 0.11, "share_of_its_oxygens_on_Hf": 0.56}, "Tb": {"effective_coordination_number": 4.95, "oxygen_bond_angstrom": 2.263, "share_of_its_oxygens_on_Si": 0.3, "share_of_its_oxygens_on_Hf": 0.57}}, "Si_O_Si_bridges": 42, "oxygens_on_one_Si": 12, "O_O_bonds": 0}, "structure_from_the_learned_potentials": {"cell_angstrom": [10.5, 10.5, 29.0], "elements": "O O O O O O Si Si Si O O O Si O Si Si Si Si O O O O O Si O O O Si O O Si O O O Si O O O Si O O Si O O O O O Si Si O Si O O O O O Si O O Si O Si O Si Si Si O O Si O O O O Hf Hf O Hf Hf O O Hf O O O Hf O O O O O O O Hf O Hf O O O O O Hf Hf O O O Hf Hf Hf O Hf O Hf O O O Hf O Hf O O O O O Hf O O O O O Hf O O Hf O Hf O O O Hf O O Hf Hf O Tb O O O O O O O O Sc O O Tb Sc Tb O Tb O Tb Tb", "tags": "11001100000011010001100001110101101101101100000100001011100001010101011112222112122221212122212121222122211211112112121221211112221211111111221211111111111111111111", "positions_angstrom": [[4.157, 1.28, 13.198], [3.575, 5.586, 10.807], [2.245, 6.961, 5.995], [9.739, 0.756, 5.208], [10.039, 8.649, 12.271], [6.975, 8.37, 10.346], [4.377, 3.445, 6.776], [8.325, 4.834, 6.556], [2.793, 5.748, 6.923], [3.972, 4.904, 6.144], [1.731, 2.239, 8.846], [9.006, 8.667, 5.536], [5.602, 8.971, 9.828], [4.306, 6.413, 13.3], [6.05, 4.673, 8.784], [8.925, 1.894, 11.316], [5.438, 9.182, 6.612], [8.047, 7.608, 6.333], [8.058, 1.578, 6.979], [5.195, 2.336, 10.856], [4.286, 8.066, 10.298], [2.16, 9.079, 7.745], [0.265, 2.458, 6.785], [9.608, 6.411, 8.567], [4.755, 3.789, 8.336], [7.066, 4.088, 9.866], [4.284, 3.862, 12.714], [0.908, 8.502, 11.387], [3.973, 8.956, 5.937], [2.548, 2.321, 11.343], [6.451, 1.424, 6.856], [7.712, 1.381, 10.341], [7.316, 5.629, 12.062], [10.213, 9.863, 7.415], [1.28, 2.629, 10.375], [0.889, 3.821, 15.19], [1.187, 9.284, 5.338], [5.617, 6.121, 9.3], [8.089, 4.799, 10.914], [9.506, 5.06, 7.669], [9.058, 5.949, 10.088], [3.566, 5.289, 12.409], [5.422, 9.258, 8.255], [1.712, 4.614, 7.395], [3.032, 2.526, 6.662], [6.487, 8.022, 6.206], [5.645, 2.652, 6.144], [4.112, 6.582, 9.652], [9.346, 2.083, 6.119], [3.34, 6.514, 8.235], [2.411, 8.58, 6.209], [6.914, 4.845, 7.403], [8.787, 1.152, 12.711], [8.411, 7.38, 7.942], [0.73, 9.313, 9.961], [1.1, 6.919, 10.957], [4.04, 2.36, 12.01], [0.404, 7.352, 8.338], [8.251, 6.157, 5.619], [1.647, 2.975, 7.417], [6.047, 0.08, 6.053], [2.566, 7.892, 16.771], [5.942, 1.275, 8.389], [0.85, 5.462, 11.633], [10.173, 9.781, 5.794], [6.117, 1.28, 10.02], [8.738, 3.546, 5.635], [5.442, 10.402, 10.571], [0.667, 8.96, 8.359], [10.446, 1.754, 10.695], [2.036, 8.916, 12.492], [8.805, 3.504, 11.529], [1.195, 7.357, 17.517], [2.091, 4.494, 22.26], [9.088, 4.488, 22.266], [0.34, 0.353, 21.968], [0.345, 7.078, 23.361], [7.472, 3.319, 19.614], [5.621, 4.184, 15.877], [7.343, 5.603, 21.981], [7.414, 8.22, 19.509], [7.343, 0.354, 21.975], [5.594, 5.934, 23.792], [0.324, 3.074, 21.777], [3.841, 1.825, 23.361], [9.078, 4.443, 20.168], [2.09, 0.685, 23.778], [9.073, 1.98, 19.68], [5.588, 3.122, 23.745], [2.227, 6.951, 19.777], [2.1, 8.378, 23.724], [3.859, 8.327, 21.772], [0.336, 1.826, 23.36], [9.221, 2.089, 16.438], [3.85, 7.08, 23.36], [0.894, 1.856, 18.278], [9.095, 8.375, 23.738], [8.99, 9.577, 20.093], [2.096, 5.938, 23.784], [2.083, 3.124, 23.727], [5.595, 9.74, 22.256], [2.071, 5.565, 18.336], [9.091, 0.68, 23.786], [3.844, 0.354, 21.966], [5.6, 8.376, 23.736], [0.293, 8.247, 19.462], [2.223, 0.29, 18.311], [5.594, 4.489, 22.268], [2.647, 1.168, 16.435], [0.8, 2.128, 16.138], [3.695, 1.339, 19.125], [5.434, 5.616, 17.459], [5.586, 0.679, 23.784], [7.404, 9.192, 17.789], [5.611, 3.991, 20.169], [7.339, 1.826, 23.368], [7.154, 4.631, 18.018], [9.09, 9.739, 22.259], [5.586, 9.376, 20.15], [9.098, 5.932, 23.79], [3.849, 3.075, 21.779], [0.352, 9.781, 18.138], [3.847, 5.602, 21.976], [3.969, 8.271, 19.699], [7.024, 2.044, 18.097], [10.253, 6.994, 15.004], [2.422, 8.455, 15.267], [9.082, 3.123, 23.744], [7.337, 3.073, 21.783], [2.093, 9.744, 22.252], [9.144, 7.202, 19.264], [0.341, 5.6, 21.975], [3.867, 3.149, 19.703], [2.208, 9.593, 20.088], [0.141, 3.261, 19.616], [8.254, 4.569, 15.013], [5.128, 9.683, 15.118], [5.51, 7.012, 19.047], [10.094, 5.177, 14.529], [3.786, 4.399, 18.134], [0.339, 8.325, 21.775], [7.347, 7.08, 23.367], [7.38, 3.232, 16.421], [7.349, 8.324, 21.778], [0.295, 8.985, 14.41], [10.027, 5.526, 12.557], [6.732, 7.817, 13.716], [0.467, 4.492, 18.06], [2.081, 4.103, 20.104], [3.295, 9.003, 17.776], [0.305, 0.715, 14.859], [0.927, 4.237, 10.555], [3.458, 6.531, 16.946], [6.859, 8.707, 15.629], [6.813, 1.72, 15.212], [8.608, 9.575, 15.072], [8.043, 7.739, 11.996], [8.703, 0.966, 14.632], [6.33, 5.653, 14.187], [6.212, 6.83, 16.112], [8.83, 0.415, 18.22], [1.994, 5.225, 12.786], [3.97, 8.612, 13.576], [4.659, 1.264, 15.267]]}, "structure_after_r2SCAN": {"cell_angstrom": [10.5, 10.5, 29.0], "elements": "O O O O O O Si Si Si O O O Si O Si Si Si Si O O O O O Si O O O Si O O Si O O O Si O O O Si O O Si O O O O O Si Si O Si O O O O O Si O O Si O Si O Si Si Si O O Si O O O O Hf Hf O Hf Hf O O Hf O O O Hf O O O O O O O Hf O Hf O O O O O Hf Hf O O O Hf Hf Hf O Hf O Hf O O O Hf O Hf O O O O O Hf O O O O O Hf O O Hf O Hf O O O Hf O O Hf Hf O Tb O O O O O O O O Sc O O Tb Sc Tb O Tb O Tb Tb", "tags": "11001100000011010001100001110101101101101100000100001011100001010101011112222112122221212122212121222122211211112112121221211112221211111111221211111111111111111111", "positions_angstrom": [[4.211, 1.226, 13.077], [3.608, 5.558, 10.767], [2.245, 6.961, 5.995], [9.739, 0.756, 5.208], [10.168, 8.661, 12.238], [7.05, 8.389, 10.278], [4.377, 3.445, 6.776], [8.325, 4.834, 6.556], [2.793, 5.748, 6.923], [3.972, 4.904, 6.144], [1.731, 2.239, 8.846], [9.006, 8.667, 5.536], [5.653, 8.969, 9.815], [4.348, 6.435, 13.216], [6.05, 4.673, 8.784], [8.925, 1.896, 11.225], [5.438, 9.182, 6.612], [8.047, 7.608, 6.333], [8.058, 1.578, 6.979], [5.18, 2.35, 10.798], [4.35, 8.057, 10.316], [2.16, 9.079, 7.745], [0.265, 2.458, 6.785], [9.608, 6.411, 8.567], [4.755, 3.789, 8.336], [7.076, 4.113, 9.869], [4.259, 3.851, 12.686], [1.013, 8.538, 11.328], [3.973, 8.956, 5.937], [2.525, 2.332, 11.341], [6.451, 1.424, 6.856], [7.717, 1.441, 10.23], [7.355, 5.684, 12.008], [10.213, 9.863, 7.415], [1.282, 2.658, 10.353], [1.054, 3.875, 14.964], [1.187, 9.284, 5.338], [5.634, 6.137, 9.264], [8.124, 4.807, 10.901], [9.506, 5.06, 7.669], [9.084, 5.948, 10.069], [3.58, 5.302, 12.377], [5.422, 9.258, 8.255], [1.712, 4.614, 7.395], [3.032, 2.526, 6.662], [6.487, 8.022, 6.206], [5.645, 2.652, 6.144], [4.135, 6.585, 9.639], [9.346, 2.083, 6.119], [3.34, 6.514, 8.235], [2.411, 8.58, 6.209], [6.914, 4.845, 7.403], [8.782, 1.007, 12.524], [8.411, 7.38, 7.942], [0.747, 9.361, 9.93], [1.189, 6.959, 10.865], [4.032, 2.363, 11.956], [0.404, 7.352, 8.338], [8.251, 6.157, 5.619], [1.647, 2.975, 7.417], [6.047, 0.08, 6.053], [2.807, 7.968, 16.526], [5.942, 1.275, 8.389], [0.888, 5.518, 11.542], [10.173, 9.781, 5.794], [6.119, 1.286, 10.002], [8.738, 3.546, 5.635], [5.496, 10.393, 10.584], [0.667, 8.96, 8.359], [10.441, 1.796, 10.626], [2.183, 8.972, 12.352], [8.796, 3.495, 11.545], [1.419, 7.44, 17.246], [2.265, 4.585, 21.965], [9.262, 4.579, 21.971], [0.513, 0.443, 21.674], [0.518, 7.168, 23.066], [7.645, 3.383, 19.341], [5.755, 4.212, 15.7], [7.516, 5.694, 21.686], [7.6, 8.28, 19.259], [7.516, 0.445, 21.68], [5.767, 6.025, 23.498], [0.497, 3.165, 21.482], [4.014, 1.915, 23.066], [9.248, 4.525, 19.878], [2.263, 0.775, 23.483], [9.246, 2.065, 19.388], [5.762, 3.213, 23.451], [2.427, 7.017, 19.511], [2.273, 8.468, 23.43], [4.032, 8.417, 21.478], [0.509, 1.917, 23.065], [9.384, 2.17, 16.217], [4.023, 7.17, 23.066], [1.056, 1.919, 18.035], [9.268, 8.466, 23.443], [9.177, 9.657, 19.806], [2.269, 6.028, 23.489], [2.256, 3.215, 23.432], [5.768, 9.83, 21.962], [2.255, 5.644, 18.058], [9.264, 0.77, 23.491], [4.017, 0.445, 21.672], [5.773, 8.467, 23.441], [0.472, 8.337, 19.175], [2.387, 0.368, 18.044], [5.768, 4.579, 21.974], [2.783, 1.218, 16.184], [0.954, 2.19, 15.895], [3.872, 1.42, 18.835], [5.634, 5.645, 17.291], [5.759, 0.77, 23.489], [7.529, 9.263, 17.559], [5.77, 4.099, 19.858], [7.512, 1.916, 23.073], [7.387, 4.697, 17.76], [9.264, 9.829, 21.964], [5.756, 9.468, 19.869], [9.271, 6.023, 23.495], [4.022, 3.166, 21.485], [0.526, 9.844, 17.814], [4.02, 5.692, 21.681], [4.165, 8.339, 19.421], [7.156, 2.1, 17.846], [10.37, 7.043, 14.894], [2.648, 8.52, 15.03], [9.255, 3.213, 23.449], [7.51, 3.163, 21.488], [2.266, 9.834, 21.958], [9.333, 7.287, 18.98], [0.514, 5.691, 21.68], [4.029, 3.223, 19.421], [2.36, 9.675, 19.803], [0.308, 3.353, 19.327], [8.38, 4.644, 14.814], [5.28, 9.773, 15.005], [5.717, 7.066, 18.847], [10.226, 5.244, 14.4], [3.943, 4.453, 17.85], [0.512, 8.416, 21.48], [7.52, 7.17, 23.073], [7.552, 3.288, 16.176], [7.522, 8.414, 21.483], [0.488, 9.034, 14.315], [10.044, 5.607, 12.435], [6.682, 7.94, 13.542], [0.648, 4.573, 17.762], [2.251, 4.192, 19.815], [3.507, 9.094, 17.522], [0.43, 0.798, 14.616], [0.946, 4.269, 10.497], [3.691, 6.61, 16.717], [6.982, 8.782, 15.499], [6.994, 1.774, 14.981], [8.761, 9.612, 14.97], [8.145, 7.793, 11.947], [8.845, 0.982, 14.445], [6.374, 5.705, 14.055], [6.407, 6.875, 15.965], [8.986, 0.478, 17.922], [1.999, 5.276, 12.728], [4.227, 8.727, 13.342], [4.822, 1.35, 15.129]]}, "notes_on_the_results": {"known_limit": "Where our DFT code holds a lanthanide's 4f shell in the core, it uses pslibrary's PAW files with an added f projector. That projector was set by agreement with VASP, so a repeat in VASP isn't wholly independent. "}, "run_times": ["melt and quench of 2 cells with the learned potential PET-MAD, 64 runs (164 atoms): 1,965 to 4,419 s each on 4 vCPUs (AMD EPYC, Intel Xeon).", "r²SCAN relaxation in our DFT code, 128 runs (164 atoms): 109 to 863 s each on 16 vCPUs (AMD EPYC, Intel Xeon).", "HSE06 single point in our DFT code, 4 runs (164 atoms): 542 to 845 s each on 16 vCPUs (AMD EPYC, Intel Xeon)."]}